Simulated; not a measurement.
{"formula": "NaCuC2", "space_group": "P4/mmm", "property": "orbital make-up of the electronic states", "method": {"name": "r²SCAN, with Löwdin's projections of the states", "program": "our DFT code", "known_error": "In our tests on 61 crystals, our DFT code and VASP agreed within 0.05 eV on a centre and 1 point on a share nine times in ten, but another choice of orbitals often changes a share by 10 to 60% of itself, and typically moves a centre by 0.1 eV, or by 0.3 for an early metal's d and 0.7 for a metal's p."}, "notes": ["Our DFT code projects the states on free atoms' orbitals, made orthogonal by Löwdin's method, and our own script averages over energy, so counts and shares are approximate.", "A shell's centre is the mean energy of the middle 80% of its filled states, over all its element's atoms, and its marks are the means around their 10% and 90% points. Its count includes its share of the bonds, so a formally empty shell has one too.", "Energies are from the valence-band top, and states are counted down to −12 eV, or −17 for C 2p. A shell may have gaps between its marks, so its centre is a mean and needn't be a level. Weight in a distant band can pull a mark far out, and the centre too.", "The shares of the highest filled and the lowest empty state are means over any states that are degenerate with them. Those within 0.3 eV can differ, since a flatter band nearby can outweigh that state.", "The remaining notes are on the crystal's structure and ground state.", "In an intermetallic compound, boride, carbide or silicide of a transition metal, the gap in r²SCAN can be too wide as well as too narrow."], "caution": "Some of these results are doubtful; see the notes after them.", "values": {"filled_shells": {"Cu 3d": {"electrons_per_atom": 9.6, "centre_eV": -1.45, "lower_mark_eV": -3.2, "upper_mark_eV": -0.6}, "C 2p": {"electrons_per_atom": 3.3, "centre_eV": -3.12, "lower_mark_eV": -8.3, "upper_mark_eV": -0.7}}, "shares_within_0.3_eV_of_the_valence_band_top_percent": {"Cu 3d": 53, "C 2p": 39, "the rest": 9}, "shares_within_0.3_eV_of_the_conduction_band_bottom_percent": {"C 2p": 58, "Cu 3d": 2, "the rest": 40}, "shares_of_the_highest_filled_state_percent": {"Cu 3d": 58, "C 2p": 14, "the rest": 28}, "shares_of_the_lowest_empty_state_percent": {"C 2p": 60, "the rest": 40}}, "structure": {"cell": {"a": 3.725, "c": 4.913}, "sites": [["Na", "1a", 0, 0, 0], ["Cu", "1d", 0.5, 0.5, 0.5], ["C", "2h", 0.5, 0.5, 0.1266]], "relaxed_in": "r²SCAN", "starting_structure": "a calculated one from the Materials Cloud three-dimensional crystals database, as copied in the data set Massive Atomic Diversity"}, "ground_state": {"method": "r²SCAN", "program": "our DFT code", "energy_above_hull_meV_per_atom": 283, "magnetic_order": "none"}, "repeats": [{"of": "the analysis of the shells", "report": ["Our own script projected VASP's r²SCAN states of our DFT code's structure on free atoms' orbitals, made orthogonal by Löwdin's method, so counts and shares are approximate.", "Filled states per atom, of the shells that this analysis covers, with their centre, and in brackets their mean energies around the 10% and the 90% mark: Cu 3d, 9.6 electrons at −1.45 eV (−3.22 to −0.62); C 2p, 3.4 electrons at −3.13 eV (−8.39 to −0.73).", "Energies are from the valence-band top, and states are counted down to −12 eV, or −17 for C 2p. A shell may have gaps between its marks, and a little weight in a distant band can pull either one far out."]}, {"of": "the analysis of the band edges", "report": ["Our own script projected VASP's r²SCAN states of our DFT code's structure on free atoms' orbitals, made orthogonal by Löwdin's method, so counts and shares are approximate.", "States within 0.3 eV of the valence-band top: 53% Cu 3d, 39% C 2p and 8% in other orbitals. The highest filled state itself is 58% Cu 3d, 14% C 2p and 28% in other orbitals.", "States within 0.3 eV of the conduction-band bottom: 58% C 2p, 2% Cu 3d and 40% in other orbitals. The lowest empty state itself is 60% C 2p and 40% in other orbitals.", "The analysis covers only Cu 3d and C 2p, so any other shell, such as the s of Na and Cu, counts among the other orbitals, however large its part."]}], "notes_on_the_results": {"notes": ["The rest of the states lies in shells that aren't named, such as most elements' outer s, or in no orbital, as between the atoms. At the conduction-band bottom it is so large that the named shells are a poor description. Most metals' empty p shells aren't projected on, so their neighbours' counts and shares take in part of that weight."]}, "run_times": {"this_property": ["Our DFT code, r²SCAN single point with density of states (4 atoms, 245 k-points, 2,475-point k-mesh for the density of states): 9 s on 4 vCPUs (AMD EPYC)."]}}